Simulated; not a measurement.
{"material": "amorphous Sc₀.₆B₀.₄O₁.₅ on 4H-SiC", "family": "amorphous insulators on GaN and silicon carbide", "design": {"channel": "4H-SiC", "host": "Sc", "guest": "B", "share": 0.4, "nitrogen": 0}, "what": "band alignment of amorphous Sc₀.₆B₀.₄O₁.₅ on 4H-SiC(0001)", "method": "The line-up is the mean of 10 stacks in r²SCAN, and the insulator's edges are the median of 6 vibrating cells in dielectric-dependent PBE0. All were quenched with the learned potential PET-MAD. The channel's edges are HSE06's, with spin–orbit coupling. The code is our DFT code, but for the channel's lattice and spin–orbit shift and the permittivity, which are VASP's. The interfaces are abrupt, with no interlayer. A stack has a gap if r²SCAN gives it over 0.3 eV at its one k-point. The others are averaged in, and the barriers are unsound if they are the majority. The optical permittivity is from r²SCAN in VASP.", "check_against_measurements": {"summary": "Barriers for holes were compared with 18 photoemission values from three groups, mostly of simple oxides on GaN. A change of insulator within one group's values was 0.63 eV off, against 1.03 eV for predicting no change, but among the metal oxides alone it was hardly better than predicting no change. Barriers for electrons failed the same check (1.6 eV off, no better than no change), and oxynitrides, the interface's own dipole and the other properties are unchecked.", "properties": {"barrier for holes": {"bar": "missed, with an error in a change of 0.63 eV, where 0.5 was allowed and predicting no change gives 1.03", "least_change_taken_as_resolved": "0.65 eV"}}, "failed": {"barrier for electrons": "an error in a change of 1.63 eV, against a bar of 0.50 and 1.60 for predicting no change"}}, "known_limit": "Against 12 measured cases on GaN and SiC, ten of this method's conduction edges were within about 0.8 eV, as often high as low. MgO's was about 3 eV too low, and that of an oxide of Al and Ti 1.5 eV too high. So a change in the barrier for electrons between insulators was no better than predicting none.", "caveats": ["By our own rule, a cell is partly crystallised if its cations' strongest Bragg peak is over half a perfect crystal's. Glassy ones have 0.15 to 0.4 of it, and some lie between.", "The hybrid's gaps of these glasses can miss those of real films by about 2 eV either way. Silica's is 9.9 eV against a measured 8.9 (Afanas'ev and Stesmans, 2000), and MgO's barriers on GaN are 2.3 eV for holes and 0.1 for electrons, against a measured 1.2 and 2.8 (Supardan and colleagues, 2019)."], "percent_of_stacks_with_a_gap": 100.0, "channel_gap_ev": 3.137, "values": {"electron_barrier_ev": 1.284, "hole_barrier_ev": 2.576, "insulator_gap_ev": 6.997, "density_g_cm3": 2.777, "optical_permittivity": 3.118}, "standard_errors_of_sampling": {"electron_barrier_ev": 0.116, "hole_barrier_ev": 0.106, "insulator_gap_ev": 0.088, "density_g_cm3": 0.049, "optical_permittivity": 0.044}, "partly_crystallised_but_counted_with_the_rest": {"stacks": "0 of 10", "cells_of_the_glass": "0 of 6"}, "definitions": "The barrier for holes is the channel's valence edge less the insulator's, and that for electrons is the insulator's conduction edge less the channel's. By our own rule, the glass's valence edge passes over one filled level for every 20 anions, which in oxides usually puts it 0.2 to 0.7 eV under the highest, and with nitrogen can put it further. Its conduction edge passes over up to as many empty levels that are spread over fewer than ten atoms.", "run_times": ["r²SCAN and HSE06 on the channel's crystal in our DFT code (8 atoms): 8 s on 16 vCPUs (Intel Xeon).", "melt, quench and vibrations of the glass with PET-MAD, 6 runs (115 atoms): 1,455 to 3,035 s each on 4 vCPUs (AMD EPYC, Intel Xeon).", "r²SCAN relaxation of the glass in our DFT code, 6 runs (115 atoms): 181 to 1,124 s each on 16 vCPUs (AMD EPYC, Intel Xeon).", "levels of the glass in our DFT code, once with HSE06 and twice with dielectric-dependent PBE0, 6 runs (115 atoms): 339 to 747 s each on 16 vCPUs (AMD EPYC, Intel Xeon).", "melt and quench of the insulator on the channel with PET-MAD, 10 runs (285 atoms): 635 to 2,278 s each on 16 vCPUs (AMD EPYC, Intel Xeon).", "r²SCAN relaxation of the stack in our DFT code, 10 runs (381 atoms): 304 to 565 s each on 16 vCPUs (AMD EPYC, Intel Xeon)."]}